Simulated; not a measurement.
{"formula": "Hf9Mo4Fe", "space_group": "P6_3/mmc", "property": "relaxed structure and formation energy", "method": {"name": "r²SCAN", "program": "dft", "known_error": "On magnetic metals in our tests, it missed measured formation enthalpies by 0.08 eV per atom and volumes by 2% on average. Its competing phases and elements may have used any of our builds. Put on one zero, their energies agreed within 0.13 meV per atom in nine of ten, but about one magnetic run in fifty ended in another state."}, "notes": ["A learned potential took the relaxation's first steps, and DFT finished it. No distortion of lower symmetry was looked for, except any that an order of spins or orbitals brings, so the crystal may be unstable against one.", "The values with spin–orbit coupling rest on a further run, with no atom moved and the spins started along c. All the others leave it out.", "The hull is built from a list of measured and predicted phases of these elements, in the same method. Most of those were relaxed by a learned potential and then loosely by DFT, which in a few left the potential's cell as it was.", "In our tests the cohesive energies of 22 transition metals missed by 0.4 eV per atom on average, and a compound carries its elements' errors in proportion.", "The states at the Fermi level are averaged over about 0.1 eV.", "A label such as Hf1 counts that element's sites, in the structure's order.", "The formation energy is relative to hcp Hf, bcc Mo and ferromagnetic bcc Fe.", "Our list of phases has no other structure of this formula, so none was compared.", "r²SCAN puts the magnetic metals Cr, Fe and Co too low in energy beside many of their compounds, so one that has been made can seem unstable, most of all where that element is among its competing phases. In our tests, the formation energies of CoSb, Co₂P, Zr₂Co, HfCo₂, FeGe, FeSi and Cr₃Si lay about 0.1 to 0.2 eV per atom above measured ones, but those of Pt's alloys with Cr or Fe (CrPt₃, FePt, FePt₃ and Fe₃Pt) lay about as far below."], "caution": "Some of these results are doubtful; see the notes after them.", "values": {"formation_energy_eV_per_atom": -0.086, "energy_above_hull_meV_per_atom": 13, "cohesive_energy_eV_per_atom": 6.12, "band_gap_eV": 0.0, "states_at_fermi_level_per_eV_per_atom": 0.98, "unenhanced_sommerfeld_coefficient_mJ_per_K2_per_mol_of_atoms": 2.32, "density_g_per_cm3": 12.45, "volume_Å3_per_atom": 19.49, "magnetic_order": "ferromagnetic", "kind_of_order_is_decided_in_this_method": false, "net_moment_μB_per_formula_unit": 1.11, "formation_energy_with_spin_orbit_eV_per_atom": -0.092, "band_gap_with_spin_orbit_eV": 0.0, "states_at_fermi_level_with_spin_orbit_per_eV_per_atom": 0.98, "dimensions_of_bonding": 3, "is_polar": false, "nearest_neighbours_Å": {"Hf–Fe": 2.54, "Mo–Mo": 2.68, "Hf–Mo": 2.9}, "neighbours": {"Hf1": "2 Mo at 2.90 Å, 1 Fe at 3.11 Å and 10 Hf (4 at 3.16, 4 at 3.23 and 2 at 3.27 Å)", "Hf2": "1 Fe at 2.54 Å, 4 Mo (1 at 2.93, 1 at 3.07 and 2 at 3.08 Å) and 9 Hf at 3.16 to 3.41 Å", "Mo1": "6 Mo at 2.68 Å and 6 Hf at 3.07 Å [icosahedron]", "Mo2": "4 Mo (2 at 2.68 and 2 at 2.89 Å) and 8 Hf (2 at 2.90, 2 at 2.93 and 4 at 3.08 Å) [icosahedron]", "Fe": "9 Hf (6 at 2.54 and 3 at 3.11 Å)"}, "lowest_mixture_of_other_formulas": [{"formula": "Hf", "share_of_atoms": 0.464}, {"formula": "HfMo2", "space_group": "Fd-3m", "share_of_atoms": 0.429, "formation_energy_eV_per_atom": -0.166, "structure_is_from": "the Materials Project"}, {"formula": "HfFe2", "space_group": "Fd-3m", "share_of_atoms": 0.107, "formation_energy_eV_per_atom": -0.256, "structure_is_from": "the Materials Project"}], "energy_above_that_mixture_meV_per_atom": 13}, "structure": {"cell": {"a": 8.664, "c": 8.392}, "sites": [["Hf", "6h", 0.5408, 0.0816, 0.25], ["Hf", "12k", 0.202, 0.404, 0.0588], ["Mo", "2a", 0, 0, 0], ["Mo", "6h", 0.8888, 0.7776, 0.25], ["Fe", "2c", "1/3", "2/3", 0.25]], "relaxed_in": "r²SCAN", "before_relaxation": {"source": "a calculated one from the Materials Project", "space_group": "P6_3/mmc", "cell": {"a": 8.666, "c": 8.427}, "sites": [["Hf", "6h", 0.5402, 0.0804, 0.25], ["Hf", "12k", 0.2018, 0.4036, 0.0572], ["Mo", "2a", 0, 0, 0], ["Mo", "6h", 0.8872, 0.7744, 0.25], ["Fe", "2c", "1/3", "2/3", 0.25]]}}, "notes_on_the_results": {"notes": ["Another state ties with parallel spins, which are shown by convention.", "The relaxed crystal is itself among the listed phases, one from the Materials Project, and the Materials Project or the COD lists a sample in its space group.", "The magnetic order is undecided, since the lowest states are too close to rank with confidence. DFT often gives a metal weak moments that the real one lacks, so this one's may not be real."]}, "run_times": {"relaxation_and_ground_state": ["The learned potential PET-OMat, first guess at the structure, which DFT may not use (28 atoms): 9 s on 4 vCPUs (AMD EPYC).", "r²SCAN single point (28 atoms, 3×3×3 k-mesh, spin-polarised): 1.8 min on 4 vCPUs (AMD EPYC).", "r²SCAN single point, 16 runs: from 14 s (28 atoms, 5×5×5 k-mesh, light settings) to 7.5 min (56 atoms, 108 k-points, spin-polarised) on 16 vCPUs (AMD EPYC), summing to 33 min.", "r²SCAN relaxation, 3 runs (28 atoms): from 38 s (5×5×5 k-mesh, 4 steps) to 2.1 min (5×5×5 k-mesh, spin-polarised, 5 steps) on 16 vCPUs (AMD EPYC), summing to 4.2 min.", "r²SCAN single point with band energies (28 atoms, 6×6×6 k-mesh, bands at 58 k-points, spin-polarised): 2.2 min on 16 vCPUs (AMD EPYC).", "r²SCAN single point with density of states (28 atoms, 4×4×4 k-mesh, 8×8×8 k-mesh for the density of states, spin-polarised): 78 s on 16 vCPUs (AMD EPYC).", "r²SCAN+SOC single point with density of states (28 atoms, 4×4×4 k-mesh, 8×8×8 k-mesh for the density of states): 5.4 min on 16 vCPUs (AMD EPYC).", "Together these used 12 vCPU-hours."]}}